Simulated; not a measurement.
{"formula": "V6CrAl2", "space_group": "P-3m1", "property": "Bader charges", "method": {"name": "r²SCAN, with Bader's analysis of the density", "program": "our DFT code", "known_error": "In our tests on over 100 crystals, our DFT code's and VASP's mean charges of an element differed by 0.01 e in the median, and by about 0.3 e at most, in perchlorates, where our DFT code's match a calculation with all the electrons."}, "notes": ["Sites are numbered by element in the order of the structure's list, and are given only where an element's atoms differ by 0.05 e or more.", "A Bader charge is not an oxidation state: in a salt it's usually smaller, and in an alloy it also counts how the atoms share the space.", "Our own script averages the atoms' charges, and gives any maximum of the density on a bond between two like atoms of a non-metal or metalloid to those atoms.", "Electrons between the atoms, as in an electride, count as an atom's unless the density has a maximum there.", "The remaining notes are on the crystal's structure and ground state.", "r²SCAN puts the magnetic metals Cr, Fe and Co too low in energy beside many of their compounds, so one that has been made can seem unstable, most of all where that element is among its competing phases.", "r²SCAN can give a metal moments that are too large, or that the real one lacks, and can choose the wrong order."], "caution": "The crystal's structure or ground state is in some doubt; see the notes after the results.", "structure": {"cell": {"a": 4.262, "c": 7.785}, "sites": [["V", "2c", 0, 0, 0.3138], ["V", "2d", "1/3", "2/3", 0.1027], ["V", "2d", "1/3", "2/3", 0.7793], ["Cr", "1a", 0, 0, 0], ["Al", "2d", "1/3", "2/3", 0.4383]], "relaxed_in": "r²SCAN", "starting_structure": "a calculated one from the Alexandria database"}, "values": {"mean_charges_e": {"V": 0.15, "Cr": -0.55, "Al": -0.19}, "charges_of_unlike_sites_e": {"V1": 0.06, "V2": 0.31, "V3": 0.09}, "mean_basin_volumes_Å3": {"V": 13.1, "Cr": 14.4, "Al": 14.8}}, "ground_state": {"method": "r²SCAN", "program": "our DFT code", "energy_above_hull_meV_per_atom": 159, "magnetic_order": "antiferromagnetic"}, "notes_on_the_results": {"notes": ["The remaining notes are on the crystal's structure and ground state.", "In its magnetic order, a distortion strains the crystal by up to 2.0% and shifts atoms by up to 0.07 Å, which is averaged out in the structure that is given."]}, "run_times": {"this_property": ["Our DFT code, r²SCAN single point with Bader charges (18 atoms, 384 k-points, spin-polarised): 83 s on 16 vCPUs (AMD EPYC)."]}}